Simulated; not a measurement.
{"formula": "Sr2CaO3", "space_group": "P-3m1", "property": "point defect", "of": {"defect": "Ca vacancy"}, "method": {"name": "HSE06 supercell at one k-point, with the atoms held where r²SCAN left them after a search in PBEsol, and corrected for its size", "program": "VASP 6.6.1, with our DFT code for the band gap and the permittivities, and pydefect 0.10.1 for the correction", "known_error": "This sort of defect wasn't checked systematically, but donors' levels deeper than 0.1 eV were 0.3 eV from measured ones on average, and anion vacancies' 0.5 eV; it binds localised holes less deeply than our study in r²SCAN, by up to 2 eV in the widest gaps."}, "notes": ["Charges from +2 to −2 were calculated, in a supercell of 54 atoms whose images lie 10.7 Å apart. There, at one mean-value k-point, away from Γ, VASP relaxed 21 defect structures with PBEsol, and then, with r²SCAN, the best at each charge that the defect held. A relaxation stops, often at its first step in the second functional, once it is predicted to gain under 4 meV more in the first or 8 meV in the second, and that gain is counted. One that runs out of steps may have up to 50 meV left. The size correction (after Kumagai and Oba) uses a static permittivity of 16.2 to 16.4 by axis.", "At a charge of 0 or above, the vacancy's holes can bond the anions around it in many ways. So further starting structures brought those anions together, or moved one towards the empty site. The most promising new structures, if any, were also relaxed in r²SCAN, and count where it finds them clearly lower. A still lower one isn't ruled out.", "Only the nearest neighbours are listed, so longer bonds may be left out.", "The remaining notes are on the crystal's structure and ground state.", "The gap in r²SCAN is typically 20 to 30% too narrow, by our tests."], "caution": "Some of these results are doubtful; see the notes after them.", "values": {"host_band_gap_eV": 4.87, "stable_charges": [2, 1, -1, -2], "further_charges_may_be_stable": true, "transition_levels": [{"charges": "+2/+1", "above_valence_band_eV": 0.57, "below_conduction_band_eV": 4.3}, {"charges": "+1/-1", "above_valence_band_eV": 0.57, "below_conduction_band_eV": 4.3}, {"charges": "-1/-2", "above_valence_band_eV": 0.92, "below_conduction_band_eV": 3.95}]}, "structure": {"cell": {"a": 3.561, "c": 8.746}, "sites": [["Sr", "2d", "1/3", "2/3", 0.327], ["Ca", "1a", 0, 0, 0], ["O", "1b", 0, 0, 0.5], ["O", "2d", "1/3", "2/3", 0.8459]], "relaxed_in": "r²SCAN", "starting_structure": "a calculated one from the Open Quantum Materials Database"}, "ground_state": {"method": "r²SCAN", "program": "our DFT code", "energy_above_hull_meV_per_atom": 25, "magnetic_order": "none"}, "notes_on_the_results": {"notes": ["VASP then ran HSE06 on five of the defect's structures and on the perfect cell, with the atoms held. Those are the states that were stable in r²SCAN or might become so. The valence-band top is the perfect cell's highest level, moved by r²SCAN's step from its k-point to the true top, and the gap of 4.9 eV is HSE06's by our DFT code.", "A hybrid can put a charge's structures and spins in another order than r²SCAN does, and tends to favour bonds between anions. So any other one that r²SCAN had relaxed was to be repeated too, if by r²SCAN's differences of energy it would come within 0.2 eV of being stable in HSE06, within 0.5 eV at a charge that HSE06 hadn't yet run, or within 0.8 eV where it has more such bonds than r²SCAN's choice. That added two runs, at a charge of +2. By those, the charge of +2 comes out stable too.", "As the Fermi level rises through the gap, the defect's charge goes from +2 to +1, then −1, then −2. (+2/+1) lies 0.57 eV above the valence-band top and 4.30 eV below the conduction-band bottom. (+1/−1) lies 0.57 eV above the valence-band top and 4.30 eV below the conduction-band bottom. It takes more than one electron at once, but a charge between may be stable, so a negative U isn't shown. (−1/−2) lies 0.92 eV above the valence-band top and 3.95 eV below the conduction-band bottom.", "Counting from the valence-band top, the study from r²SCAN's energies, in the same gap, has (+1/−1) unsettled at 0.32 eV; (−1/−2) at 1.43 eV. That study's energy at a charge of −1 isn't plain r²SCAN's, whose self-interaction tends to spread a carrier. The trapped hole's energy is taken from its orbital, as calculated in the same structure without that carrier. Not all of that study's levels are settled.", "At a charge of −2, its 6 nearest O (at first 2.46 Å away) move about 0.25 Å outwards. At a charge of −1, with one unpaired electron and 79% of the atoms' spin on one O, its 6 nearest O (at first 2.46 Å away) move about 0.2 Å outwards. At a charge of +1, with one unpaired electron and 68% of the atoms' spin on two O, one O atom nearby moves 2.2 Å, and then has 1 O at 1.43 Å. At a charge of +2, one O atom nearby moves 2.2 Å, into the empty site, and then has 2 O at 1.50 Å.", "At a charge of +1, HSE06 leaves a force of 1.8 eV/Å, net of any in the perfect cell, on an atom, so that state might gain up to some tenths of an eV by relaxing. With self-interaction taken out, the study in r²SCAN traps a hole 1.43 eV from the valence-band top, at a charge of −1. Methods can differ by half an eV or more on such a carrier, even on one structure.", "The study in r²SCAN has these doubts, which the hybrid hasn't tested. With the Fermi level at the valence-band top, Sr on Ca's site and a distant vacancy of Sr together cost 0.6 eV less, so there this vacancy may turn into such a pair.", "HSE06 often makes so wide a gap too narrow, by a few tenths of an eV or, in the widest, by over 2 eV, so levels may lie further from one edge or both than is given, and one just inside the true gap may be missed.", "Separate calculations, on this crystal or similar ones, suggest that, at a charge of 0, −1 or −2, the vacancy may have a lower structure than this search found, in which an atom of another element has left its own site for the empty one. So the values that this is estimated to change most aren't given, and others may be off by some tenths of an eV. The other values and notes are for the structures that were found, which may persist behind a barrier that wasn't calculated."]}, "run_times": {"this_property": ["Our DFT code, r²SCAN single point (6 atoms, 144 k-points): 5 s on 4 vCPUs (AMD EPYC).", "Our DFT code, HSE06 single point with band energies (6 atoms, 81 k-points, bands at 1 k-point): 13 s on 16 vCPUs (AMD EPYC).", "Our DFT code, r²SCAN single point with band energies (6 atoms, 243 k-points, bands at 4 k-points): 5 s on 4 vCPUs (AMD EPYC).", "Our DFT code, r²SCAN DFPT Γ-point phonons, permittivity and Born charges with their ground state (6 atoms, 144 k-points, further k-points of its own for the field's response): 26 s on 4 vCPUs (AMD EPYC).", "pydefect, finite-size charge corrections, 30 runs: 2 to 4 s each on 4 vCPUs, summing to 73 s.", "Its runs, timed or not, include those on the perfect crystal, and the semilocal search for the defect's structures."]}}